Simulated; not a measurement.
{"formula": "LiNbO2", "space_group": "R3m", "property": "spontaneous polarisation and its reversal", "method": {"name": "r²SCAN, with a search for a non-polar structure from which the Berry phase could be followed, at 0 K", "program": "The DFT code, with our own scripts for that search", "known_error": "In our tests on eight crystals a second program repeated the reference's energy within about 4 meV per atom, but those references all had sound paths to their crystals, and lay less than 200 meV per atom above them."}, "notes": ["The reference was relaxed with its symmetry held, and is given with its own axes, origin and order of sites.", "The remaining notes are on the crystal's structure and ground state.", "The gap in r²SCAN is typically 20 to 30% too narrow, by our tests."], "caution": "Some of these results are doubtful; see the notes after them.", "values": {"spontaneous_polarisation_μC_per_cm2": null, "switching_barrier_upper_bound_meV_per_atom": null, "polar_well_depth_upper_bound_meV_per_atom": null, "ideal_switching_field_upper_bound_MV_per_cm": null, "reference_energy_above_the_crystal_meV_per_atom": 201, "reference_structure": {"space_group": "R-3m", "cell": {"a": 2.87, "c": 15.96}, "sites": [["Li", "3a", 0, 0, 0], ["Nb", "3b", 0, 0, 0.5], ["O", "6c", 0, 0, 0.2532]]}}, "structure": {"cell": {"a": 2.896, "c": 15.904}, "sites": [["Li", "3a", 0, 0, 0], ["Nb", "3a", 0, 0, 0.1717], ["O", "3a", 0, 0, 0.4216], ["O", "3a", 0, 0, 0.5889]], "relaxed_in": "r²SCAN", "starting_structure": "a calculated one from the Alexandria database"}, "ground_state": {"method": "r²SCAN", "program": "dft", "energy_above_hull_meV_per_atom": 26, "magnetic_order": "none"}, "notes_on_the_results": {"notes": ["No polarisation or barrier is given. The reference is a non-polar structure halfway to the reversed crystal, but it has no gap, or one under 0.15 eV, in r²SCAN (whose gaps are usually too narrow). Each atom is taken straight to a nearby place of its kind in the reversed copy, so routes on which a group turns far, and most on which layers slide, aren't tried.", "With no path to it, a reference this high says little of how firmly the crystal is polar, and no depth is given for the polar well.", "The remaining notes are on the crystal's structure and ground state.", "The crystal lies 26 meV per atom above another structure of this formula, a measured one (COD 1008671) in space group P6_3/mmc."]}, "run_times": {"this_property": ["r²SCAN relaxation, 2 runs (4 atoms): 11 s (256 k-points, 12 steps) and 14 s (1,014 k-points, 7 steps) on 4 vCPUs (AMD EPYC).", "r²SCAN relaxation (4 atoms, 5,819 k-points, 7 steps): 22 s on 16 vCPUs (AMD EPYC).", "Together these used 7.5 vCPU-minutes."]}}